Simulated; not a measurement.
{"formula": "Rb3Ce2SnS6", "space_group": "C2/m", "property": "Bader charges", "method": {"name": "r²SCAN+rVV10, with Bader's analysis of the density", "program": "our DFT code", "known_error": "In our tests on over 100 crystals, our DFT code's and VASP's mean charges of an element differed by 0.01 e in the median, and by about 0.3 e at most, in perchlorates, where our DFT code's match a calculation with all the electrons."}, "notes": ["A Bader charge is not an oxidation state: in a salt it's usually smaller, and in an alloy it also counts how the atoms share the space.", "Our own script averages the atoms' charges, and gives any maximum of the density on a bond between two like atoms of a non-metal or metalloid to those atoms.", "Electrons between the atoms, as in an electride, count as an atom's unless the density has a maximum there.", "The values leave out spin–orbit coupling.", "The remaining notes are on the crystal's structure and ground state.", "r²SCAN leaves the 4f electron of trivalent Ce at the Fermi level, which can make an insulator a metal. A partly filled 4f shell has several states in r²SCAN, and a calculation can end in one that is up to 0.1 eV per atom above the lowest.", "r²SCAN+rVV10 can give a metal moments that are too large, or that the real one lacks, and can choose the wrong order."], "caution": "The crystal's structure or ground state is in some doubt; see the notes after the results.", "values": {"mean_charges_e": {"Rb": 0.8, "Ce": 1.95, "Sn": 1.08, "S": -1.23}, "mean_basin_volumes_Å3": {"Rb": 27.9, "Ce": 19.6, "Sn": 23.4, "S": 33.1}}, "structure": {"cell": {"a": 7.282, "b": 12.598, "c": 7.9, "beta": 107.81}, "sites": [["Rb", "2a", 0, 0, 0], ["Rb", "4g", 0, 0.3397, 0], ["Ce", "4h", 0, 0.1672, 0.5], ["Sn", "2d", 0, 0.5, 0.5], ["S", "4i", 0.2189, 0, 0.6948], ["S", "8j", 0.2392, 0.3268, 0.6976]], "relaxed_in": "r²SCAN+rVV10", "starting_structure": "a calculated one from the Alexandria database"}, "ground_state": {"method": "r²SCAN+rVV10", "program": "our DFT code", "energy_above_hull_meV_per_atom": 27, "magnetic_order": "antiferromagnetic", "kind_of_order_is_decided_in_this_method": false}, "notes_on_the_results": {"notes": ["The remaining notes are on the crystal's structure and ground state.", "The magnetic order is undecided, since the states that were compared may fill their orbitals differently.", "The ground state's Fermi level lies less than 0.1 eV above a gap of about 0.3 eV, with 2 electrons between them for every 24 atoms, and less than 0.1 eV below a gap of about 0.7 eV, with 2 holes between them for every 24 atoms."]}, "run_times": {"this_property": ["Our DFT code, r²SCAN+rVV10 single point with Bader charges (24 atoms, 147 k-points, spin-polarised): 11 min on 16 vCPUs (Intel Xeon)."]}}